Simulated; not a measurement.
{"series": "Ions by the loss of Cl from MoSClₙ, in the gas", "what_changes": "the number of Cl ligands, n", "about": "These values are gathered from the members' own records, and the series may have further members that aren't given here. A pair of members is compared in the methods that have both. The methods disagree on it if two put it in opposite orders, each by more than any stated margin, and it's otherwise too close to tell if one is within that margin. Signs are counted likewise. A percentage is null where the mean size is within the margin. Agreement between methods doesn't show that they're right.", "quantities": [{"quantity": "the threshold at 0 K of dissociative attachment, with the electron on what is lost, in eV", "methods_and_checks": ["A threshold is the least energy that an electron has to bring for the parts at rest, with no barrier or resonance calculated, and a negative one means that the step gives out energy. Single points in PySCF, in a triple-zeta basis with diffuse functions (quadruple zeta for CCSD(T)), on ωB97X-D3(BJ) structures, with a shared spin–orbit shift and, unless the value is vertical, zero-point energy. A member may never have been made. Each ion has the lowest form that any start reached. Other isomers weren't searched for, and may lie lower. Thresholds of attachment aren't checked against measurements."], "members": [{"member": "e⁻ + MoSCl → MoS + Cl⁻", "ωB97M-V": 0.86, "PBE0-D3(BJ)": 0.85, "r²SCAN-D4": 0.89, "B2GP-PLYP-D3(BJ)": 1.06, "CCSD(T)": 0.97}, {"member": "e⁻ + MoSCl2 → MoSCl + Cl⁻", "note": "In the reference determinant of B2GP-PLYP-D3(BJ), MoSCl2 is a mixture of spins (⟨S²⟩ is 2.22, against 2.00 for a pure triplet), which makes B2GP-PLYP-D3(BJ) less sure.", "ωB97M-V": 0.52, "PBE0-D3(BJ)": 0.59, "r²SCAN-D4": 0.65, "B2GP-PLYP-D3(BJ)": 0.71, "CCSD(T)": 0.57}, {"member": "e⁻ + MoSCl3 → MoSCl2 + Cl⁻", "note": "In the reference determinant of B2GP-PLYP-D3(BJ), MoSCl2 is a mixture of spins (⟨S²⟩ is 2.22, against 2.00 for a pure triplet), which makes B2GP-PLYP-D3(BJ) less sure.", "ωB97M-V": -0.31, "PBE0-D3(BJ)": -0.13, "r²SCAN-D4": 0.02, "B2GP-PLYP-D3(BJ)": 0.14, "CCSD(T)": -0.17}, {"member": "e⁻ + MoSCl4 → MoSCl3 + Cl⁻", "ωB97M-V": -1.61, "PBE0-D3(BJ)": -1.35, "r²SCAN-D4": -1.16, "B2GP-PLYP-D3(BJ)": -1.05, "CCSD(T)": -1.36}], "agreement": {"margin": 0.05, "all methods": {"on_each_member's_sign": {"agree": 3, "disagree": 1}, "on_each_pair's_order": {"agree": 6, "disagree": 0}}, "PBE0-D3(BJ) against ωB97M-V": {"on_each_member's_sign": {"agree": 4, "disagree": 0}, "on_each_pair's_order": {"agree": 6, "disagree": 0}, "mean_difference": 0.125, "mean_absolute_difference_as_percent_of_the_mean_size": 15.8, "mean_absolute_difference_in_changes_between_members_as_percent_of_their_mean_size": 11.2}, "r²SCAN-D4 against ωB97M-V": {"on_each_member's_sign": {"agree": 3, "disagree": 0, "too_close_to_tell": 1}, "on_each_pair's_order": {"agree": 6, "disagree": 0}, "mean_difference": 0.235, "mean_absolute_difference_as_percent_of_the_mean_size": 28.5, "mean_absolute_difference_in_changes_between_members_as_percent_of_their_mean_size": 17.7}, "B2GP-PLYP-D3(BJ) against ωB97M-V": {"on_each_member's_sign": {"agree": 3, "disagree": 1}, "on_each_pair's_order": {"agree": 6, "disagree": 0}, "mean_difference": 0.35, "mean_absolute_difference_as_percent_of_the_mean_size": 42.4, "mean_absolute_difference_in_changes_between_members_as_percent_of_their_mean_size": 16.5}, "CCSD(T) against ωB97M-V": {"on_each_member's_sign": {"agree": 4, "disagree": 0}, "on_each_pair's_order": {"agree": 6, "disagree": 0}, "mean_difference": 0.137, "mean_absolute_difference_as_percent_of_the_mean_size": 16.7, "mean_absolute_difference_in_changes_between_members_as_percent_of_their_mean_size": 7.6}}}, {"quantity": "the threshold at 0 K of dissociative ionisation, in eV", "methods_and_checks": ["A threshold is the least energy that an electron has to bring for the parts at rest, with no barrier or resonance calculated, and a negative one means that the step gives out energy. Single points in PySCF, in a triple-zeta basis with diffuse functions (quadruple zeta for CCSD(T)), on ωB97X-D3(BJ) structures, with a shared spin–orbit shift and, unless the value is vertical, zero-point energy. A member may never have been made. Each ion has the lowest form that any start reached. Other isomers weren't searched for, and may lie lower. The check that follows covers only the members that are marked as within it. On 16 measured thresholds of dissociative ionisation (of halomethanes, three hydrides and three carbonyls), ωB97M-V is off by a mean of 0.25 eV (2.1%), which passes the limit of 3% that was set beforehand, as do its trends."], "members": [{"member": "e⁻ + MoSCl → MoS⁺ + Cl + 2 e⁻", "note": "In the reference determinant of CCSD(T), MoS⁺ is a mixture of spins (⟨S²⟩ is 4.11, against 3.75 for a pure quartet), which makes CCSD(T) and B2GP-PLYP-D3(BJ) less sure.", "ωB97M-V": 11.79, "PBE0-D3(BJ)": 11.81, "r²SCAN-D4": 11.93, "B2GP-PLYP-D3(BJ)": 11.89, "CCSD(T)": 11.76}, {"member": "e⁻ + MoSCl2 → MoSCl⁺ + Cl + 2 e⁻", "note": "In the reference determinant of B2GP-PLYP-D3(BJ), MoSCl2 is a mixture of spins (⟨S²⟩ is 2.22, against 2.00 for a pure triplet), which makes B2GP-PLYP-D3(BJ) less sure. In the reference determinant of CCSD(T), MoSCl⁺ is a mixture of spins (⟨S²⟩ is 2.18, against 2.00 for a pure triplet), which makes CCSD(T) and B2GP-PLYP-D3(BJ) less sure.", "ωB97M-V": 12.37, "PBE0-D3(BJ)": 12.39, "r²SCAN-D4": 12.47, "B2GP-PLYP-D3(BJ)": 12.43, "CCSD(T)": 12.36}, {"member": "e⁻ + MoSCl3 → MoSCl2⁺ + Cl + 2 e⁻", "note": "In the reference determinant of B2GP-PLYP-D3(BJ), MoSCl2⁺ is a mixture of spins (⟨S²⟩ is 1.01, against 0.75 for a pure doublet), which makes B2GP-PLYP-D3(BJ) less sure.", "ωB97M-V": 12.11, "PBE0-D3(BJ)": 12.13, "r²SCAN-D4": 12.15, "B2GP-PLYP-D3(BJ)": 12.24, "CCSD(T)": 12.04}, {"member": "e⁻ + MoSCl4 → MoSCl3⁺ + Cl + 2 e⁻", "ωB97M-V": 10.35, "PBE0-D3(BJ)": 10.4, "r²SCAN-D4": 10.46, "B2GP-PLYP-D3(BJ)": 10.32, "CCSD(T)": 10.32}], "agreement": {"margin": 0.05, "all methods": {"on_each_member's_sign": {"agree": 4, "disagree": 0}, "on_each_pair's_order": {"agree": 6, "disagree": 0}}, "PBE0-D3(BJ) against ωB97M-V": {"on_each_member's_sign": {"agree": 4, "disagree": 0}, "on_each_pair's_order": {"agree": 6, "disagree": 0}, "mean_difference": 0.0275, "mean_absolute_difference_as_percent_of_the_mean_size": 0.2, "mean_absolute_difference_in_changes_between_members_as_percent_of_their_mean_size": 1.4}, "r²SCAN-D4 against ωB97M-V": {"on_each_member's_sign": {"agree": 4, "disagree": 0}, "on_each_pair's_order": {"agree": 6, "disagree": 0}, "mean_difference": 0.0975, "mean_absolute_difference_as_percent_of_the_mean_size": 0.8, "mean_absolute_difference_in_changes_between_members_as_percent_of_their_mean_size": 4.9}, "B2GP-PLYP-D3(BJ) against ωB97M-V": {"on_each_member's_sign": {"agree": 4, "disagree": 0}, "on_each_pair's_order": {"agree": 6, "disagree": 0}, "mean_difference": 0.065, "mean_absolute_difference_as_percent_of_the_mean_size": 0.7, "mean_absolute_difference_in_changes_between_members_as_percent_of_their_mean_size": 8.2}, "CCSD(T) against ωB97M-V": {"on_each_member's_sign": {"agree": 4, "disagree": 0}, "on_each_pair's_order": {"agree": 6, "disagree": 0}, "mean_difference": -0.035, "mean_absolute_difference_as_percent_of_the_mean_size": 0.3, "mean_absolute_difference_in_changes_between_members_as_percent_of_their_mean_size": 2.8}}}, {"quantity": "the threshold at 0 K of dissociative attachment, with the electron on what remains, in eV", "methods_and_checks": ["A threshold is the least energy that an electron has to bring for the parts at rest, with no barrier or resonance calculated, and a negative one means that the step gives out energy. Single points in PySCF, in a triple-zeta basis with diffuse functions (quadruple zeta for CCSD(T)), on ωB97X-D3(BJ) structures, with a shared spin–orbit shift and, unless the value is vertical, zero-point energy. A member may never have been made. Each ion has the lowest form that any start reached. Other isomers weren't searched for, and may lie lower. Thresholds of attachment aren't checked against measurements."], "members": [{"member": "e⁻ + MoSCl → MoS⁻ + Cl", "ωB97M-V": 2.9, "PBE0-D3(BJ)": 2.83, "r²SCAN-D4": 2.87, "B2GP-PLYP-D3(BJ)": 3.04, "CCSD(T)": 2.97}, {"member": "e⁻ + MoSCl2 → MoSCl⁻ + Cl", "note": "In the reference determinant of B2GP-PLYP-D3(BJ), MoSCl2 is a mixture of spins (⟨S²⟩ is 2.22, against 2.00 for a pure triplet), which makes B2GP-PLYP-D3(BJ) less sure.", "ωB97M-V": 2.06, "PBE0-D3(BJ)": 2.1, "r²SCAN-D4": 2.27, "B2GP-PLYP-D3(BJ)": 2.31, "CCSD(T)": 2.17}, {"member": "e⁻ + MoSCl3 → MoSCl2⁻ + Cl", "note": "CCSD(T) is unsure, since its triples move it by 0.62 eV for this value.", "ωB97M-V": 0.71, "PBE0-D3(BJ)": 0.9, "r²SCAN-D4": 1.21, "B2GP-PLYP-D3(BJ)": 1.24, "CCSD(T)": 0.92}, {"member": "e⁻ + MoSCl4 → MoSCl3⁻ + Cl", "note": "ωB97M-V is 0.38 eV from CCSD(T) for this value, so the main value is unsure. CCSD(T) is unsure, since its triples move it by 0.80 eV for this value.", "ωB97M-V": -1.29, "PBE0-D3(BJ)": -0.93, "r²SCAN-D4": -0.54, "B2GP-PLYP-D3(BJ)": -0.44, "CCSD(T)": -0.92}], "agreement": {"margin": 0.05, "all methods": {"on_each_member's_sign": {"agree": 4, "disagree": 0}, "on_each_pair's_order": {"agree": 6, "disagree": 0}}, "PBE0-D3(BJ) against ωB97M-V": {"on_each_member's_sign": {"agree": 4, "disagree": 0}, "on_each_pair's_order": {"agree": 6, "disagree": 0}, "mean_difference": 0.13, "mean_absolute_difference_as_percent_of_the_mean_size": 9.5, "mean_absolute_difference_in_changes_between_members_as_percent_of_their_mean_size": 10.3}, "r²SCAN-D4 against ωB97M-V": {"on_each_member's_sign": {"agree": 4, "disagree": 0}, "on_each_pair's_order": {"agree": 6, "disagree": 0}, "mean_difference": 0.358, "mean_absolute_difference_as_percent_of_the_mean_size": 21.4, "mean_absolute_difference_in_changes_between_members_as_percent_of_their_mean_size": 18.9}, "B2GP-PLYP-D3(BJ) against ωB97M-V": {"on_each_member's_sign": {"agree": 4, "disagree": 0}, "on_each_pair's_order": {"agree": 6, "disagree": 0}, "mean_difference": 0.443, "mean_absolute_difference_as_percent_of_the_mean_size": 25.4, "mean_absolute_difference_in_changes_between_members_as_percent_of_their_mean_size": 17.3}, "CCSD(T) against ωB97M-V": {"on_each_member's_sign": {"agree": 4, "disagree": 0}, "on_each_pair's_order": {"agree": 6, "disagree": 0}, "mean_difference": 0.19, "mean_absolute_difference_as_percent_of_the_mean_size": 10.9, "mean_absolute_difference_in_changes_between_members_as_percent_of_their_mean_size": 7.2}}}]}